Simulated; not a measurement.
{"conductor": "Al3Hf (D022)", "space_group": "I4/mmm (139)", "shape": "a free-standing (101) film with both faces ending in Al that, as cut, lies 0.90 Å above the next layer, of Al", "atoms_in_the_bare_cut's_repeat": "Al10Hf3", "nominal_thickness_nm_at_r²SCAN's_lattice": 1.16, "series": ["The (101) films of Al3Hf (D022) with both faces ending in Al that, as cut, lies 0.90 Å above the next layer, of Al", "Conductors' bare films of about 1.15 nm in thickness"], "about": "The ballistic conductance counts the channels that are open along the current, with the atoms at rest. It's the most that this perfect periodic structure could pass, with ideal contacts, and isn't a resistivity: a real line conducts far less once it's longer than a mean free path, and roughness can scatter its surface's states most.", "method": "Plane-wave PAW DFT in VASP, in r²SCAN, PBEsol, RPBE and PBEsol+SOC, at 450 eV, with the datasets Al and Hf_pv, about 15 Å of vacuum and no dipole correction. The structure is r²SCAN's, and in PBEsol and RPBE it's scaled evenly to that method's own bulk volume, without being relaxed again. PBEsol+SOC adds spin–orbit coupling to PBEsol's converged potential, without further self-consistency. The self-consistent run, which gives the work function, has a Gaussian smearing of 0.06 eV, and k-points that span 60 Å or more. In its fixed potential we took the bands and their slopes at 378 k-points in r²SCAN, on a mesh that is 2 times as fine near the Fermi level. Our own script then continued each level linearly across its cell of that mesh, found the chemical potential at 300 K, and averaged the number of open channels over the electrons' energies. The bulk's values are calculated likewise, along the same direction. The nominal thickness is that of a layer that holds the conductor's atoms at the bulk's mean volume for an atom. The excess energy is at 0 K, over as much of the bulk crystal as its atoms make, with the rest as Al metal. That is a lower bound, as the conductor may form a richer compound before it can stand beside that element. 1 fΩ m² is 10⁻¹⁵ Ω m², and one quantum is 77.5 µS.", "structure_found_by": "It's a flat cut through the crystal. It keeps r²SCAN's bulk lattice along its plane, in the shortest repeat. PBEsol relaxed all its atoms, both as cut and from a shaken start with no symmetry. The shaken one ended no lower, to within 6 meV, so r²SCAN then relaxed the other. Longer repeats and other packings weren't searched, so it needn't be the lowest form, and a real film might reconstruct or break up. r²SCAN's relaxation has 0.1 eV of smearing, and k-points that span 40 Å or more. With those it also tried a start with parallel moments and one with mixed signs. No moment of 0.1 μB stayed that lowers the cell by 3 meV, so the final runs start with no spin.", "tests": "Our sums gave free electrons' exact conductance within 1% in one, two and three dimensions, but they can miscount at a node or a small gap, usually upwards, unless the mesh there is very fine. Several metals' bulk conductances are within about 1% of those that a second code, our DFT code, gave by another method, and CoSi's and CuAl2's within 3%. A finer mesh moved most tested bulks' by at most about 1%. In seven films, of Cu, Ru, Mo, NiAl, MoP, CoSi and NbAs, a cutoff of 600 eV, 5 Å more vacuum, denser k-points or a finer mesh for the bands moved r²SCAN's conductance by at most 1.1%, its excess energy by 0.4% and its work function by 0.03 eV (0.7%). ", "lab_check": "The conductance hasn't been checked against measurements. The work functions missed our check, on 24 clean faces of ten elements, in films of 1.5 nm or more, against Derry, Kern and Worth's recommended values (as arXiv:1902.07811 quotes them). On average r²SCAN's were 0.28 eV (5.9%) off, PBEsol's 0.20 eV (4.2%) and RPBE's 0.41 eV (8.7%), mostly too low, where our mark was 5%. Their changes between faces were 38 to 43% off, against a mark of 35%, though about 89% had the right sign.", "doubts": ["Some of these results are doubtful; see the notes after them."], "results": {"r²SCAN": {"ballistic_conductance_along": {"[010]": {"in_quanta_of_2e2_over_h_per_nm_of_width": 5.76, "per_area_of_the_cross_section_per_fOhm_m2": 0.383, "the_bulk's_per_fOhm_m2": 0.521, "over_the_bulk's": 0.735, "quanta_with_the_chemical_potential_shifted_by_eV": {"-0.2": 6.99, "-0.1": 6.72, "+0.1": 5.12, "+0.2": 4.79}, "conductivity_over_the_bulk's_if_all_states_had_one_lifetime": 0.617}, "[1-1-1]": {"in_quanta_of_2e2_over_h_per_nm_of_width": 5.18, "per_area_of_the_cross_section_per_fOhm_m2": 0.345, "the_bulk's_per_fOhm_m2": 0.485, "over_the_bulk's": 0.711, "quanta_with_the_chemical_potential_shifted_by_eV": {"-0.2": 6.73, "-0.1": 6.16, "+0.1": 4.4, "+0.2": 3.73}, "conductivity_over_the_bulk's_if_all_states_had_one_lifetime": 0.564}}, "density_of_states_at_the_chemical_potential_per_eV_and_atom_of_the_conductor": 0.255, "the_bulk's_density_of_states": 0.289, "work_function_eV": 4.2, "excess_energy_eV_per_atom": 0.276, "excess_energy_per_nominal_surface_J_m2": 1.52}, "PBEsol": {"lengths_scaled_by": 0.999, "ballistic_conductance_along": {"[010]": {"in_quanta_of_2e2_over_h_per_nm_of_width": 5.64, "per_area_of_the_cross_section_per_fOhm_m2": 0.375, "the_bulk's_per_fOhm_m2": 0.521, "over_the_bulk's": 0.721, "quanta_with_the_chemical_potential_shifted_by_eV": {"-0.2": 6.81, "-0.1": 6.52, "+0.1": 5.03, "+0.2": 4.81}, "conductivity_over_the_bulk's_if_all_states_had_one_lifetime": 0.603}, "[1-1-1]": {"in_quanta_of_2e2_over_h_per_nm_of_width": 5.15, "per_area_of_the_cross_section_per_fOhm_m2": 0.343, "the_bulk's_per_fOhm_m2": 0.485, "over_the_bulk's": 0.708, "quanta_with_the_chemical_potential_shifted_by_eV": {"-0.2": 6.85, "-0.1": 6.28, "+0.1": 4.3, "+0.2": 3.75}, "conductivity_over_the_bulk's_if_all_states_had_one_lifetime": 0.562}}, "density_of_states_at_the_chemical_potential_per_eV_and_atom_of_the_conductor": 0.275, "the_bulk's_density_of_states": 0.31, "work_function_eV": 4.17, "excess_energy_eV_per_atom": 0.291, "excess_energy_per_nominal_surface_J_m2": 1.6}, "RPBE": {"lengths_scaled_by": 1.0134, "ballistic_conductance_along": {"[010]": {"in_quanta_of_2e2_over_h_per_nm_of_width": 5.65, "per_area_of_the_cross_section_per_fOhm_m2": 0.371, "the_bulk's_per_fOhm_m2": 0.51, "over_the_bulk's": 0.727, "quanta_with_the_chemical_potential_shifted_by_eV": {"-0.2": 6.84, "-0.1": 6.61, "+0.1": 5.01, "+0.2": 4.69}, "conductivity_over_the_bulk's_if_all_states_had_one_lifetime": 0.613}, "[1-1-1]": {"in_quanta_of_2e2_over_h_per_nm_of_width": 5.07, "per_area_of_the_cross_section_per_fOhm_m2": 0.333, "the_bulk's_per_fOhm_m2": 0.474, "over_the_bulk's": 0.703, "quanta_with_the_chemical_potential_shifted_by_eV": {"-0.2": 6.87, "-0.1": 6.24, "+0.1": 4.25, "+0.2": 3.56}, "conductivity_over_the_bulk's_if_all_states_had_one_lifetime": 0.56}}, "density_of_states_at_the_chemical_potential_per_eV_and_atom_of_the_conductor": 0.273, "the_bulk's_density_of_states": 0.316, "work_function_eV": 4.08, "excess_energy_eV_per_atom": 0.245, "excess_energy_per_nominal_surface_J_m2": 1.31}, "PBEsol+SOC": {"lengths_scaled_by": 0.999, "ballistic_conductance_along": {"[010]": {"in_quanta_of_2e2_over_h_per_nm_of_width": 5.42, "per_area_of_the_cross_section_per_fOhm_m2": 0.361, "the_bulk's_per_fOhm_m2": 0.514, "over_the_bulk's": 0.703, "quanta_with_the_chemical_potential_shifted_by_eV": {"-0.2": 6.68, "-0.1": 6.28, "+0.1": 4.94, "+0.2": 4.76}, "conductivity_over_the_bulk's_if_all_states_had_one_lifetime": 0.587}, "[1-1-1]": {"in_quanta_of_2e2_over_h_per_nm_of_width": 5.1, "per_area_of_the_cross_section_per_fOhm_m2": 0.34, "the_bulk's_per_fOhm_m2": 0.48, "over_the_bulk's": 0.708, "quanta_with_the_chemical_potential_shifted_by_eV": {"-0.2": 6.8, "-0.1": 6.2, "+0.1": 4.28, "+0.2": 3.75}, "conductivity_over_the_bulk's_if_all_states_had_one_lifetime": 0.558}}, "density_of_states_at_the_chemical_potential_per_eV_and_atom_of_the_conductor": 0.277, "the_bulk's_density_of_states": 0.309}}, "agreement_on_the_conductance_per_area": {"[010]": {"range_across_methods_as_percent_of_their_mean": 6, "it_is": "below the bulk's in every method"}, "[1-1-1]": {"range_across_methods_as_percent_of_their_mean": 3, "it_is": "below the bulk's in every method"}}, "inside_the_film": {"about": "In r²SCAN. The shares of the conductance along [010] weigh each state by its projections on the atoms' spheres, which favour d orbitals.", "layers": 13, "spacings_of_the_top_layers_in_the_bulk_and_here_A": [[0.896, 0.812], [0.896, 0.731], [0.896, 1.049]], "percent_of_the_conductance_by_layer_from_the_top": [["Al", 6.0], ["Al", 2.2], ["Hf", 23.1], ["Al", 2.8], ["Al", 2.7], ["Al", 2.3], ["Hf", 21.9], ["Al", 2.3], ["Al", 2.7], ["Al", 2.8], ["Hf", 23.1], ["Al", 2.2], ["Al", 6.0]]}, "structure_in_r²SCAN": {"repeat_A": [[3.919, 0.0, 0.0], [1.9595, 4.839, 0.0]], "currents'_directions": {"[010]": [1.0, 0.0, 0.0], "[1-1-1]": [0.375, 0.927, 0.0]}, "atoms_A": [["Al", 3.919, 9.468, 7.642], ["Al", 3.919, 6.082, 8.454], ["Hf", 1.959, 8.029, 9.185], ["Al", 1.959, 5.201, 10.234], ["Al", 3.919, 7.27, 11.053], ["Al", 3.919, 4.394, 11.948], ["Hf", 1.959, 6.426, 12.85], ["Al", 3.919, 8.458, 13.752], ["Al", 3.919, 5.582, 14.647], ["Al", 1.959, 7.651, 15.466], ["Hf", 1.959, 4.823, 16.515], ["Al", 3.919, 6.77, 17.246], ["Al", 0.0, 3.384, 18.058]]}, "notes_on_the_results": {"doubts": ["An atom moved by 0.7 Å from the ideal cut, so this has partly rebuilt itself, and may no longer have the named faces or the crystal's packing."]}, "run_times": ["r²SCAN relaxation of a bulk crystal, in VASP, 4 runs (1 to 4 atoms): 12 to 136 s each on 16 vCPUs (AMD EPYC).", "r²SCAN bands of a bulk crystal, in VASP (4 atoms): 878 s on 32 vCPUs (AMD EPYC).", "PBEsol relaxation of a bulk crystal, in VASP, 4 runs (1 to 4 atoms): 6 to 42 s each on 16 vCPUs (AMD EPYC, Intel Xeon).", "PBEsol bands of a bulk crystal, in VASP (4 atoms): 510 s on 32 vCPUs (AMD EPYC).", "RPBE relaxation of a bulk crystal, in VASP, 4 runs (1 to 4 atoms): 6 to 39 s each on 16 vCPUs (AMD EPYC, Intel Xeon).", "RPBE bands of a bulk crystal, in VASP (4 atoms): 536 s on 32 vCPUs (AMD EPYC).", "PBEsol bands with spin–orbit coupling of a bulk crystal, in VASP (4 atoms): 1,892 s on 32 vCPUs (AMD EPYC).", "PBEsol relaxation of a film, in VASP, 2 runs (13 atoms): 654 to 732 s each on 16 vCPUs (AMD EPYC).", "r²SCAN relaxation of a film, in VASP (13 atoms): 1,780 s on 16 vCPUs (AMD EPYC).", "r²SCAN single point of a film, in VASP, 2 runs (13 atoms): 681 to 1,002 s each on 16 vCPUs (AMD EPYC, Intel Xeon).", "r²SCAN bands of a film, in VASP (13 atoms): 3,081 s on 16 vCPUs (AMD EPYC).", "r²SCAN single point of a bulk crystal, in VASP, 2 runs (1 to 4 atoms): 20 to 934 s each on 16 vCPUs (AMD EPYC).", "PBEsol bands of a film, in VASP (13 atoms): 1,604 s on 16 vCPUs (AMD EPYC).", "PBEsol single point of a bulk crystal, in VASP, 2 runs (1 to 4 atoms): 5 to 269 s each on 16 vCPUs (AMD EPYC).", "RPBE bands of a film, in VASP (13 atoms): 1,412 s on 16 vCPUs (AMD EPYC).", "RPBE single point of a bulk crystal, in VASP, 2 runs (1 to 4 atoms): 37 to 318 s each on 16 vCPUs (AMD EPYC).", "PBEsol bands with spin–orbit coupling of a film, in VASP (13 atoms): 6,874 s on 16 vCPUs (AMD EPYC)."]}